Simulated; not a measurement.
{"material": "amorphous SiO₂/largely crystalline HfO₂ with an oxide layer of 50% Dy and 50% Po", "family": "dipole layers between amorphous silica and largely crystalline hafnia", "design": {"dopant": "Dy", "codopant": "Po", "share": 50}, "added_cations_1e14_per_cm2": {"Dy": 3.63, "Po": 3.63}, "method": "Learned potentials made this structure. NEP89 quenched the two films, and PET-MAD relaxed them, and then, with every mass set to 25 u, melted the middle of the stack at 5000 K, held it at 3200 K for 4.5 ps, cooled it to 1400 K in 9 ps and then to 100 K, and relaxed it. r²SCAN in our DFT code at 500 eV (PAW, Γ point, dipole correction) then relaxed it for up to 12 steps, towards 0.12 eV/Å. Atoms tagged 0 stayed where the potentials put them, and those tagged 2 moved as one body. The undoped stacks' and crystalline oxides' values were calculated beforehand in our DFT code, with the same PAW files. A threshold shift is the vacuum step of a blank, which is the same stack with a layer of HfO₂, less this stack's. The learned potential is poor for open 4f shells, so it melted Y in place of Dy, and only the DFT relaxation tells the two apart. There Dy is trivalent, with its 4f electrons held in the core, so their levels are left out of the gap.", "check_against_measurements": "This method missed its check: for six elements, differences between mean shifts were 0.32 V off, where 0.25 was allowed and predicting no change gives 0.44. That supports a large change's direction, and not its size. The other quantities are unchecked. Measured with Dy alone, in other stacks: about −0.25 V from a 1 nm cap, of which an unknown share reached the interface (Van Elshocht et al., Journal of Vacuum Science and Technology B 27, 209, 2009). No measured shift was compared for Po.", "limits": "There is no silicon channel, gate metal or fixed charge, and the layer was put at the interface by hand. The potentials have no explicit long-range electrostatics. PET-MAD's energies favour large dipoles more than r²SCAN's do, so it probably exaggerates differences between layers. The slab's free faces can set its gap. The melt's height is fixed by an assumed volume for each oxide, which the added thickness mostly repeats.", "note": "This is one small glass. Its step scatters from glass to glass by 0.6 to 1.2 V, depending on the layer, so only the mean of many is a prediction. A state's shares are as our DFT code divides it among the atoms, and another division would give other shares.", "caution": "Some of these results are doubtful; see the notes after them.", "zero_of_the_shifts": "The blank only adds HfO₂ to HfO₂, which should shift nothing, yet its vacuum step lies 0.26 ± 0.05 V from that of the stack with no layer, for an unknown cause. So the zero of these shifts is unsure by about that much, and those from the blank were mostly more negative than the measured ones.", "threshold_shift_of_all_cells_V": {"mean": -0.681, "standard_error": 0.073, "cells": 126, "mean_from_the_stack_with_no_layer": -0.402}, "r2SCAN": {"vacuum_step_hafnia_less_silica_eV": -1.123, "slab_gap_eV": 3.344, "highest_filled_state_shares": {"O": 0.95, "Si": 0.0, "Hf": 0.04, "Dy": 0.0, "Po": 0.0}, "lowest_empty_state_shares": {"O": 0.5, "Si": 0.02, "Hf": 0.03, "Dy": 0.02, "Po": 0.44}, "threshold_shift_V": -0.731, "largest_force_left_eV_per_angstrom": 0.054, "dopants": {"Dy": {"effective_coordination_number": 5.42, "oxygen_bond_angstrom": 2.264, "share_of_its_oxygens_on_Si": 0.32, "share_of_its_oxygens_on_Hf": 0.63}, "Po": {"effective_coordination_number": 3.42, "oxygen_bond_angstrom": 2.067, "share_of_its_oxygens_on_Si": 0.38, "share_of_its_oxygens_on_Hf": 0.46}}, "Si_O_Si_bridges": 42, "oxygens_on_one_Si": 13, "O_O_bonds": 0}, "structure_from_the_learned_potentials": {"cell_angstrom": [10.5, 10.5, 29.0], "elements": "O O O O O O O O O O Si O O Si O Si O Si Si Si O O Si O Si Si O O O O O O O O O Si Si Si Si O O O O Si Si Si Si O O O O O O Si O Si Si Si O Si Si O O O Si O O O O O O O Hf O O Hf O O O Hf Hf O Hf O Hf Hf Hf Hf O Hf O O Hf O O O Hf Hf Hf O O O O O O O O O O O O Hf Hf O Hf Hf O O O Hf O O Hf O O O O O Hf O O O O O O Hf O O Hf O O O O Hf O O O O Dy Dy Dy Po O O O O Dy O Po O O Po O O Po O", "tags": "0000001010011001100101110011100000010111111100110101001010111010101111111112112222111122112121221122222111122212112212111111212121221221221122221111111111111111111111", "positions_angstrom": [[5.554, 1.892, 6.006], [6.562, 4.452, 5.497], [10.26, 9.547, 7.443], [0.335, 1.472, 8.562], [4.855, 10.169, 7.37], [3.696, 0.195, 5.029], [3.124, 1.835, 18.426], [0.95, 10.071, 5.116], [10.003, 6.508, 13.905], [6.982, 8.707, 7.471], [5.445, 3.518, 6.3], [5.698, 4.337, 17.369], [3.757, 1.244, 12.052], [2.313, 3.588, 5.933], [0.058, 5.784, 7.708], [4.36, 6.382, 9.309], [1.43, 5.211, 12.445], [0.138, 5.9, 6.094], [1.889, 1.726, 8.165], [3.733, 7.927, 12.08], [4.656, 7.613, 8.275], [3.047, 5.642, 8.578], [2.372, 4.388, 16.464], [8.0, 4.119, 9.683], [2.177, 0.62, 5.489], [10.296, 10.442, 8.771], [8.475, 4.196, 16.262], [1.359, 2.577, 11.502], [8.424, 2.429, 11.507], [8.821, 9.131, 5.412], [3.919, 3.954, 5.842], [5.776, 3.847, 7.89], [0.394, 7.495, 5.744], [2.238, 0.575, 7.098], [6.264, 9.827, 5.23], [6.267, 9.294, 11.246], [7.304, 8.705, 5.857], [2.92, 2.122, 11.037], [1.396, 5.817, 8.774], [2.579, 8.809, 11.179], [8.878, 0.349, 9.609], [10.228, 0.063, 15.095], [4.003, 6.875, 10.816], [1.76, 4.153, 11.242], [7.601, 5.665, 5.94], [6.919, 4.729, 8.694], [8.556, 0.812, 11.152], [7.029, 7.866, 11.44], [7.612, 5.646, 7.562], [5.798, 5.622, 9.515], [9.173, 5.46, 5.493], [9.718, 0.303, 12.168], [2.057, 3.175, 7.481], [10.387, 9.056, 5.9], [0.565, 9.651, 9.932], [5.102, 0.3, 5.886], [5.234, 5.207, 16.103], [5.566, 8.991, 8.236], [1.015, 4.745, 9.919], [1.232, 8.309, 10.502], [8.241, 4.041, 11.286], [7.103, 7.134, 5.403], [5.496, 9.689, 15.013], [1.957, 2.213, 5.067], [0.028, 6.055, 12.447], [1.336, 4.87, 5.583], [5.813, 9.495, 9.726], [6.985, 4.646, 12.153], [2.827, 1.581, 9.486], [1.34, 7.355, 9.23], [4.906, 9.245, 12.207], [7.128, 0.127, 11.611], [4.792, 2.987, 18.666], [7.867, 1.698, 16.18], [4.981, 6.793, 16.289], [1.339, 7.245, 22.438], [4.923, 9.818, 19.858], [1.364, 4.457, 20.072], [8.339, 5.879, 23.914], [10.089, 4.58, 23.543], [4.842, 1.996, 22.441], [4.842, 5.876, 23.91], [10.062, 5.548, 19.801], [10.094, 1.735, 18.25], [4.562, 0.405, 13.771], [8.399, 8.252, 18.526], [6.587, 9.828, 23.54], [6.592, 4.583, 23.541], [3.727, 4.683, 15.579], [6.69, 0.439, 19.782], [6.588, 8.356, 22.148], [4.828, 4.499, 19.943], [1.338, 1.994, 22.443], [8.183, 9.027, 13.844], [1.338, 8.685, 23.963], [8.337, 0.627, 23.918], [3.05, 5.723, 19.809], [10.052, 0.364, 19.849], [10.087, 9.83, 23.541], [3.09, 3.105, 22.157], [10.089, 3.106, 22.155], [8.336, 8.685, 23.96], [4.843, 3.436, 23.968], [1.309, 6.982, 20.281], [6.726, 7.01, 18.428], [4.778, 6.99, 20.276], [8.083, 4.442, 19.435], [4.836, 0.626, 23.913], [10.089, 8.356, 22.151], [3.089, 8.357, 22.151], [10.159, 9.514, 18.258], [8.339, 7.244, 22.436], [1.277, 2.971, 18.641], [6.582, 2.042, 18.448], [4.838, 7.244, 22.437], [3.09, 4.58, 23.543], [1.287, 1.722, 20.282], [1.34, 5.875, 23.912], [8.418, 6.903, 20.309], [6.568, 5.712, 19.875], [2.935, 9.66, 18.1], [2.937, 4.378, 18.058], [1.353, 8.327, 18.62], [2.76, 7.889, 13.389], [8.34, 3.437, 23.968], [8.336, 9.68, 20.06], [10.086, 5.827, 21.956], [10.153, 6.915, 18.295], [8.339, 1.993, 22.443], [4.849, 1.774, 20.343], [1.338, 3.434, 23.971], [3.082, 0.578, 21.957], [6.867, 9.679, 17.988], [3.089, 5.829, 21.957], [10.085, 0.578, 21.958], [3.146, 0.332, 19.832], [4.839, 8.684, 23.964], [6.586, 0.578, 21.957], [8.479, 2.986, 17.971], [1.39, 9.702, 20.116], [1.336, 0.625, 23.915], [6.591, 5.828, 21.953], [6.592, 3.107, 22.154], [3.088, 9.831, 23.541], [1.487, 8.558, 16.249], [8.405, 1.706, 20.28], [8.504, 7.961, 16.49], [1.593, 2.993, 16.478], [4.898, 8.261, 18.295], [9.727, 6.112, 16.174], [3.001, 7.135, 15.295], [6.832, 6.577, 13.089], [1.448, 5.66, 16.058], [0.227, 7.463, 11.564], [2.824, 0.341, 14.739], [3.337, 3.76, 10.994], [7.462, 9.887, 15.8], [5.758, 1.911, 14.269], [1.506, 0.131, 16.241], [2.963, 7.04, 18.283], [4.871, 6.837, 13.162], [10.099, 9.269, 13.471], [10.214, 4.274, 18.173], [6.256, 4.864, 14.858], [7.455, 3.039, 14.685], [9.468, 5.007, 11.749]]}, "structure_after_r2SCAN": {"cell_angstrom": [10.5, 10.5, 29.0], "elements": "O O O O O O O O O O Si O O Si O Si O Si Si Si O O Si O Si Si O O O O O O O O O Si Si Si Si O O O O Si Si Si Si O O O O O O Si O Si Si Si O Si Si O O O Si O O O O O O O Hf O O Hf O O O Hf Hf O Hf O Hf Hf Hf Hf O Hf O O Hf O O O Hf Hf Hf O O O O O O O O O O O O Hf Hf O Hf Hf O O O Hf O O Hf O O O O O Hf O O O O O O Hf O O Hf O O O O Hf O O O O Dy Dy Dy Po O O O O Dy O Po O O Po O O Po O", "tags": "0000001010011001100101110011100000010111111100110101001010111010101111111112112222111122112121221122222111122212112212111111212121221221221122221111111111111111111111", "positions_angstrom": [[5.554, 1.892, 6.006], [6.562, 4.452, 5.497], [10.26, 9.547, 7.443], [0.335, 1.472, 8.562], [4.855, 10.169, 7.37], [3.696, 0.195, 5.029], [3.271, 1.52, 18.103], [0.95, 10.071, 5.116], [10.083, 6.412, 13.762], [6.982, 8.707, 7.471], [5.445, 3.518, 6.3], [5.777, 4.086, 17.066], [3.939, 1.257, 11.975], [2.313, 3.588, 5.933], [0.058, 5.784, 7.708], [4.362, 6.347, 9.257], [1.53, 5.142, 12.388], [0.138, 5.9, 6.094], [1.889, 1.726, 8.165], [3.7, 7.87, 12.0], [4.656, 7.613, 8.275], [3.089, 5.595, 8.478], [2.493, 4.1, 16.16], [8.027, 4.078, 9.619], [2.177, 0.62, 5.489], [10.296, 10.442, 8.771], [8.526, 3.969, 16.088], [1.5, 2.546, 11.467], [8.372, 2.388, 11.472], [8.821, 9.131, 5.412], [3.919, 3.954, 5.842], [5.776, 3.847, 7.89], [0.394, 7.495, 5.744], [2.238, 0.575, 7.098], [6.264, 9.827, 5.23], [6.257, 9.241, 11.214], [7.304, 8.705, 5.857], [3.054, 2.103, 10.973], [1.448, 5.801, 8.702], [2.59, 8.802, 11.087], [8.867, 0.323, 9.599], [10.369, -0.216, 14.954], [3.925, 6.796, 10.753], [1.882, 4.119, 11.173], [7.601, 5.665, 5.94], [6.919, 4.729, 8.694], [8.537, 0.774, 11.14], [6.992, 7.801, 11.357], [7.612, 5.646, 7.562], [5.812, 5.624, 9.515], [9.173, 5.46, 5.493], [9.699, 0.329, 12.181], [2.057, 3.175, 7.481], [10.387, 9.056, 5.9], [0.528, 9.602, 9.926], [5.102, 0.3, 5.886], [5.335, 5.02, 15.84], [5.566, 8.991, 8.236], [1.108, 4.752, 9.884], [1.272, 8.259, 10.385], [8.27, 4.0, 11.214], [7.103, 7.134, 5.403], [5.864, 9.659, 14.696], [1.957, 2.213, 5.067], [0.109, 5.951, 12.319], [1.336, 4.87, 5.583], [5.826, 9.528, 9.706], [7.04, 4.668, 12.049], [2.873, 1.543, 9.444], [1.445, 7.365, 9.084], [4.879, 9.168, 12.134], [7.121, 0.066, 11.636], [4.925, 2.69, 18.34], [8.098, 1.454, 15.935], [5.064, 6.604, 16.04], [1.5, 6.954, 22.136], [5.062, 9.524, 19.571], [1.53, 4.151, 19.781], [8.5, 5.588, 23.612], [10.25, 4.289, 23.241], [5.002, 1.705, 22.139], [5.002, 5.585, 23.608], [10.206, 5.229, 19.53], [10.309, 1.383, 17.932], [4.71, 0.37, 13.697], [8.531, 7.949, 18.29], [6.748, 9.538, 23.238], [6.753, 4.292, 23.239], [3.833, 4.495, 15.282], [6.814, 0.143, 19.484], [6.748, 8.065, 21.846], [4.972, 4.19, 19.633], [1.499, 1.703, 22.14], [8.386, 8.795, 13.626], [1.499, 8.394, 23.661], [8.498, 0.336, 23.615], [3.206, 5.422, 19.519], [10.215, 0.051, 19.564], [10.248, 9.539, 23.239], [3.251, 2.815, 21.854], [10.25, 2.815, 21.853], [8.497, 8.395, 23.658], [5.003, 3.145, 23.665], [1.456, 6.67, 19.99], [6.871, 6.701, 18.14], [4.932, 6.691, 19.964], [8.231, 4.149, 19.174], [4.996, 0.336, 23.611], [10.25, 8.065, 21.849], [3.25, 8.066, 21.849], [10.291, 9.2, 17.997], [8.499, 6.953, 22.134], [1.439, 2.674, 18.352], [6.703, 1.75, 18.14], [4.999, 6.954, 22.134], [3.251, 4.289, 23.241], [1.456, 1.42, 19.981], [1.501, 5.584, 23.609], [8.568, 6.605, 20.018], [6.707, 5.4, 19.587], [3.065, 9.378, 17.798], [3.067, 4.082, 17.748], [1.483, 7.993, 18.347], [2.66, 7.757, 13.244], [8.501, 3.146, 23.665], [8.476, 9.403, 19.806], [10.247, 5.536, 21.653], [10.292, 6.598, 18.03], [8.5, 1.702, 22.141], [4.988, 1.483, 20.03], [1.499, 3.143, 23.668], [3.242, 0.287, 21.654], [7.013, 9.388, 17.739], [3.25, 5.538, 21.654], [10.246, 0.287, 21.656], [3.295, 0.042, 19.547], [5.0, 8.393, 23.662], [6.747, 0.287, 21.654], [8.65, 2.619, 17.779], [1.549, 9.389, 19.829], [1.497, 0.335, 23.613], [6.752, 5.537, 21.651], [6.753, 2.816, 21.852], [3.248, 9.54, 23.239], [1.569, 8.258, 16.048], [8.582, 1.449, 19.892], [8.636, 7.677, 16.26], [1.755, 2.685, 16.159], [5.051, 7.954, 18.021], [9.82, 5.843, 15.94], [3.047, 6.851, 15.065], [6.806, 6.541, 13.018], [1.529, 5.357, 15.807], [0.282, 7.328, 11.392], [3.012, 0.023, 14.648], [3.454, 3.741, 10.891], [7.776, 9.684, 15.608], [5.704, 1.981, 14.397], [1.653, -0.177, 16.108], [3.104, 6.739, 17.998], [4.845, 6.773, 13.085], [10.253, 9.181, 13.242], [10.348, 3.927, 17.922], [6.413, 4.788, 14.636], [7.535, 2.872, 14.558], [9.562, 4.869, 11.668]]}, "notes_on_the_results": {"known_limit": "Where our DFT code holds a lanthanide's 4f shell in the core, it uses pslibrary's PAW files with an added f projector. That projector was set by agreement with VASP, so a repeat in VASP isn't wholly independent. "}, "run_times": ["melt and quench of 2 cells with the learned potential PET-MAD, 64 runs (166 atoms): 2,064 to 7,037 s each on 4 vCPUs (AMD EPYC, Intel Xeon).", "r²SCAN relaxation in our DFT code, 128 runs (166 atoms): 518 to 2,985 s each on 16 vCPUs (AMD EPYC, Intel Xeon).", "HSE06 single point in our DFT code, 4 runs (166 atoms): 875 to 1,582 s each on 16 vCPUs (AMD EPYC, Intel Xeon)."]}